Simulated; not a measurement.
{"formula": "LaMgGa4", "space_group": "P6/mmm", "property": "relaxed structure and formation energy", "method": {"name": "r²SCAN", "program": "dft", "known_error": "On alloys and other crystals with few anions or none in our tests, it missed measured formation enthalpies by 0.05 eV per atom and volumes by 1.5% on average. Its competing phases and elements may have used one too. Put on one zero, their energies agreed within 0.13 meV per atom in nine of ten, but about one magnetic run in fifty ended in another state."}, "notes": ["A learned potential took the relaxation's first steps, and DFT finished it. No distortion of lower symmetry was looked for, except any that an order of spins or orbitals brings, so the crystal may be unstable against one.", "The hull is built from a list of measured and predicted phases of these elements, in the same method. Most of those were relaxed by a learned potential and then loosely by DFT, which in a few left the potential's cell as it was.", "The states at the Fermi level are averaged over about 0.1 eV.", "The formation energy is relative to double hcp La, hcp Mg and α-Ga.", "Our list of phases has no other structure of this formula, so none was compared."], "values": {"formation_energy_eV_per_atom": -0.496, "energy_above_hull_meV_per_atom": 17, "cohesive_energy_eV_per_atom": 3.33, "band_gap_eV": 0.0, "states_at_fermi_level_per_eV_per_atom": 0.29, "unenhanced_sommerfeld_coefficient_mJ_per_K2_per_mol_of_atoms": 0.68, "density_g_per_cm3": 5.99, "volume_Å3_per_atom": 20.41, "magnetic_order": "none", "dimensions_of_bonding": 3, "is_polar": false, "nearest_neighbours_Å": {"Ga–Ga": 2.61, "Mg–Ga": 2.97, "La–Ga": 3.32}, "neighbours": {"La": "12 Ga at 3.32 Å and 2 Mg at 3.47 Å", "Mg": "12 Ga at 2.97 Å and 2 La at 3.47 Å", "Ga": "4 Ga (3 at 2.61 and 1 at 2.83 Å), 3 Mg at 2.97 Å and 3 La at 3.32 Å"}, "lowest_mixture_of_other_formulas": [{"formula": "LaGa3", "space_group": "C2/m", "share_of_atoms": 0.667, "formation_energy_eV_per_atom": -0.682, "structure_is_by_analogy": true}, {"formula": "MgGa", "space_group": "Cmcm", "share_of_atoms": 0.333, "formation_energy_eV_per_atom": -0.173, "structure_is_by_analogy": true}], "energy_above_that_mixture_meV_per_atom": 17}, "structure": {"cell": {"a": 4.514, "c": 6.942}, "sites": [["La", "1a", 0, 0, 0], ["Mg", "1b", 0, 0, 0.5], ["Ga", "4h", "1/3", "2/3", 0.2962]], "relaxed_in": "r²SCAN", "before_relaxation": {"source": "a calculated one from the Open Quantum Materials Database", "space_group": "P6/mmm", "cell": {"a": 4.547, "c": 6.917}, "sites": [["La", "1a", 0, 0, 0], ["Mg", "1b", 0, 0, 0.5], ["Ga", "4h", "1/3", "2/3", 0.2909]]}}, "notes_on_the_results": {"notes": ["The relaxed crystal is itself among the listed phases, one from OQMD.", "No lower state came from starting with parallel or opposed spins."]}, "run_times": {"relaxation_and_ground_state": ["The learned potential PET-MAD, first guess at the structure, which DFT may not use (6 atoms): 11 s on 4 vCPUs (AMD EPYC).", "r²SCAN single point, 10 runs: from 5 s (6 atoms, 100 k-points, spin-polarised) to 36 s (12 atoms, 256 k-points, spin-polarised, light settings) on 4 vCPUs, summing to 2.2 min.", "r²SCAN relaxation, 2 runs (6 atoms): 20 s (847 k-points, 4 steps) and 25 s (486 k-points, 8 steps) on 4 vCPUs (Intel Xeon Platinum 8488C).", "r²SCAN single point with band energies (6 atoms, 486 k-points, bands at 174 k-points): 21 s on 4 vCPUs (Intel Xeon Platinum 8175M).", "Together these used 14 vCPU-minutes."]}}